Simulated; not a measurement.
{"formula": "Cd4Be3Si3O12Se", "space_group": "P-43n", "property": "band gap", "method": {"name": "HSE06, without phonons or spin–orbit coupling, but for the values that name the coupling", "program": "dft", "known_error": "In our tests on crystals other than halides to which it gave 4 to 6 eV, HSE06 missed 14 measured band gaps by 0.4 eV on average, nearly always too narrow, and 28 edges of absorption by as much, either way."}, "values": {"band_gap_eV": 4.41, "gap_type": "indirect, but nearly direct", "valence_top_at": "M", "conduction_bottom_at": "Γ", "least_direct_gap_eV": 4.44, "least_direct_gap_at": "Γ", "band_gap_with_spin_orbit_eV": 4.39}, "structure": {"cell": {"a": 8.516}, "sites": [["Cd", "8e", 0.1767, 0.1767, 0.1767], ["Be", "6c", 0.25, 0.5, 0], ["Si", "6d", 0.25, 0, 0.5], ["O", "24i", 0.0679, 0.3552, 0.645], ["Se", "2a", 0, 0, 0]], "relaxed_in": "r²SCAN", "starting_structure": "a calculated one from the Materials Project"}, "ground_state": {"method": "r²SCAN", "program": "dft", "energy_above_hull_meV_per_atom": 0, "band_gap_eV": 3.49, "magnetic_order": "none"}, "notes_on_the_results": {"notes": ["The gap with spin–orbit coupling is HSE06's, less the 0.02 eV that the coupling takes from the gap in r²SCAN on this structure."]}, "run_times": {"this_property": ["HSE06 single point with band energies (46 atoms, 3×3×3 k-mesh, bands at 3 k-points): 52 s on 32 vCPUs (AMD EPYC).", "r²SCAN+SOC single point with band energies (46 atoms, 3×3×3 k-mesh, with a search for the band edges over many further k-points): 2.7 min on 16 vCPUs (AMD EPYC).", "Together these used 71 vCPU-minutes.", "Of these, the runs added for a study of the band edges with spin–orbit coupling (methods run: r²SCAN+SOC) used 44 vCPU-minutes.", "A calculation may also rest on runs that weren't added for it."]}}